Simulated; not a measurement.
{"formula": "La8As3P3N", "space_group": "R-3m", "property": "a calculation that gave no result", "of": {"calculation": "magnetocrystalline anisotropy", "settings": {"functional": "r2SCAN", "self-consistent": false}}, "method": {"name": "magnetocrystalline anisotropy, for the crystal as relaxed in r²SCAN+rVV10", "program": "dft"}, "notes": ["The remaining notes are on the crystal's structure and ground state.", "r²SCAN+rVV10 can give a metal moments that are too large, or that the real one lacks, and can choose the wrong order."], "caution": "The crystal's structure or ground state is in some doubt; see the notes after the results.", "structure": {"cell": {"a": 8.471, "c": 20.937}, "sites": [["La", "6c", 0, 0, 0.2519], ["La", "18h", 0.1537, 0.8463, 0.0748], ["As", "9d", 0.5, 0, 0.5], ["P", "9e", 0.5, 0, 0], ["N", "3a", 0, 0, 0]], "relaxed_in": "r²SCAN+rVV10", "starting_structure": "a calculated one from the Alexandria database"}, "ground_state": {"method": "r²SCAN+rVV10", "program": "dft", "energy_above_hull_meV_per_atom": 70, "magnetic_order": "ferromagnetic", "kind_of_order_is_decided_in_this_method": false}, "notes_on_the_results": {"notes": ["The anisotropy is not settled, since the spins' response to spin–orbit coupling could not be solved.", "The remaining notes are on the crystal's structure and ground state.", "The magnetic order is undecided, since a rougher run with opposed spins, which are slight within the atomic spheres, ended near or below parallel spins and wasn't followed up."]}, "run_times": {"this_calculation": ["r²SCAN single point with force-theorem magnetic anisotropy, stopped by an error (15 atoms, 108 k-points, spin-polarised): 61 s on 16 vCPUs (AMD EPYC)."]}}